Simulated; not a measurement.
{"formula": "Sr2Zn5Al3", "space_group": "P-4m2", "property": "optical response and colour of a metal", "method": {"name": "r²SCAN", "program": "dft", "known_error": "In our tests on 21 metals, its reflectance near 633 nm missed the measured one by 4 percentage points in the median, but by 19 to 28 in copper, TiN and AuAl₂, and in an earlier test by 38 in VN."}, "notes": ["The spectrum is that of independent particles, without local fields or spin–orbit coupling. The free electrons' damping isn't calculated, but taken as 0.1 eV. The transitions between bands are smeared by 0.1 eV, and their lifetimes, which would smooth peaks and dips, are left out.", "A reflectance is a flat surface's at normal incidence, and the colour is that of its mirror reflection in daylight. They and ε are means over polarisations. The film is free-standing and has that mean ε, and the sunlight is AM1.5G. The sphere is far smaller than the wavelength, and a value for a range is a mean over photon energy. The dip is the lowest clear local minimum from 390 to 750 nm, and its place is only rough.", "The lowest plasmon is taken as the first energy at which ε₁ rises through zero with an ε₂ under 2, or under 5 if that zero is sharp. The strongest peak of energy loss can lie far higher. Over 8 eV ε₁ often grazes zero, so the plasmon can be many eV wide, and another zero could have counted. Its energy hasn't been tested against measurement."], "structure": {"cell": {"a": 4.395, "c": 10.728}, "sites": [["Sr", "2g", 0, 0.5, 0.2428], ["Zn", "1a", 0, 0, 0], ["Zn", "1b", 0.5, 0.5, 0], ["Zn", "1c", 0.5, 0.5, 0.5], ["Zn", "2g", 0, 0.5, 0.8787], ["Al", "1d", 0, 0, 0.5], ["Al", "2g", 0, 0.5, 0.6387]], "relaxed_in": "r²SCAN", "starting_structure": "a calculated one from the Alexandria database"}, "values": {"unscreened_plasma_energy_of_free_electrons_eV": 5.27, "least_unscreened_plasma_energy_over_polarisations_eV": 4.55, "polarisation_of_plasmon_and_onset": "across c", "lowest_plasmon_eV": 11.82, "interband_onset_eV": null, "reflectance_percent": {"450 nm": 59, "550 nm": 57, "633 nm": 62, "650 nm": 63}, "permittivity_at_633_nm": {"ε1": -6.4, "ε2": 22}, "dip_in_reflectance": {"wavelength_nm": 520, "reflectance_percent": 57}, "interband_ε2": {"0.5 eV": 67, "0.75 eV": 42, "1 eV": 27, "1.25 eV": 16, "1.5 eV": 18, "2 eV": 21, "3 eV": 13, "5 eV": 4.1}, "plasmonic_quality_−ε1/ε2_at_633_nm": 0.3, "colour_CIELAB": {"L*": 81, "a*": 4, "b*": 0, "C*": 4}, "sunlight_absorbed_by_an_opaque_piece_percent": 34, "daylight_through_a_10_nm_film_percent": 24, "width_of_hyperbolic_range_eV": 0.0, "absorption_of_a_small_sphere_in_water_um2_per_um3": {"400 to 700 nm": 16, "700 to 1350 nm": 5.4}, "mean_interband_ε2_from_800_to_2500_nm": 30}, "ground_state": {"method": "r²SCAN", "program": "dft", "energy_above_hull_meV_per_atom": 61, "magnetic_order": "none"}, "notes_on_the_results": {"notes": ["The free electrons' plasma energy is 5.27 eV (5.6 across c and 4.6 along c). The plasmon is given for light polarised across c, where the crystal conducts best. That polarisation's ε₁ first rises through zero at 1.41 eV, but with an ε₂ of 16 that is too damped to count as a plasmon. The lowest zero that is sharp, or has little loss, is the plasmon at 11.82 eV.", "Up to 8 eV, the mean ε₂ of the transitions between bands has a local peak of 24 at 1.8 eV. For light polarised across c, the ε₂ of the transitions between bands is already over 1 at 0.3 eV, the lowest energy that is looked at, so no onset is given. A clear window, in which it stays under 1 just above the plasmon, is looked for only where the plasmon lies under 5 eV.", "At 633 nm, depending on the polarisation, it reflects 63% across c and 61% along c, a contrast of 2 points.", "The absorption of a small sphere of it in water has no strong, clear peak between 0.5 and 5 eV, but rises to 118 μm² per μm³ by 5 eV. The sphere's plasmon needs ε₁ near −3.5 and a small ε₂.", "From 2.20 eV to 2.69 eV, ε₁ is negative for one polarisation and positive for another, and that is the widest of several such stretches. But to count as hyperbolic it has to be larger in size than ε₂ in both, and no such range is 0.05 eV wide. Within that stretch it comes nearest at 2.40 eV, where ε is −9.1 + 16i across c and 2.6 + 13i along c."]}, "run_times": {"this_property": ["r²SCAN single point with independent-particle optics (10 atoms, 294 k-points, 147-point k-mesh for the optics, 117 bands, k·p interpolation between the k-points): 79 s on 4 vCPUs (AMD EPYC)."]}}